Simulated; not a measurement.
{"formula": "CaBi2FeO6", "space_group": "R3", "property": "band gap and magnetic moments under pressure", "method": {"name": "r²SCAN+U (U = 2.5 eV on Fe), from cells of slightly less and more volume with the shape and atoms relaxed, at 0 K", "program": "dft", "known_error": "In our tests of r²SCAN on nine mostly stiff crystals without moments, the gap's dE/d ln V was on average 1.0 eV from the measured one and its dE/dP 7 meV per GPa, though a soft crystal's error per GPa can be many times that, and those tests say nothing of a magnet's slopes."}, "notes": ["The slopes leave out spin–orbit coupling, which can change them.", "The remaining notes are on the crystal's structure and ground state.", "In our tests on oxides, the gap in r²SCAN with a U missed measured ones by 0.5 eV on average, and was about as often too wide as too narrow.", "r²SCAN+U can choose the wrong magnetic order, or give one to a crystal that really has none."], "caution": "Some of these results are doubtful; see the notes after them.", "values": {"gap_slope_with_pressure_meV_per_GPa": 2.2, "gap_slope_with_log_volume_eV": -0.23, "least_direct_gap_slope_with_log_volume_eV": -0.05, "log_moment_slope_with_log_volume": 0.03, "hydrostatic_bulk_modulus_GPa": 107}, "structure": {"cell": {"a": 5.705, "c": 14.841}, "sites": [["Ca", "3a", 0, 0, 0], ["Bi", "3a", 0, 0, 0.2153], ["Bi", "3a", 0, 0, 0.7224], ["Fe", "3a", 0, 0, 0.5083], ["O", "9b", 0.0001, 0.7266, 0.6071], ["O", "9b", 0.0075, 0.4047, 0.7811]], "relaxed_in": "r²SCAN+U (U = 2.5 eV on Fe)", "starting_structure": "a calculated one from the Alexandria database"}, "ground_state": {"method": "r²SCAN+U", "program": "dft", "energy_above_hull_meV_per_atom": 86, "band_gap_eV": 0.41, "band_gap_with_spin_orbit_eV": 0.38, "magnetic_order": "antiferromagnetic", "kind_of_order_is_decided_in_this_method": false}, "notes_on_the_results": {"notes": ["With 2% less and more volume (steps of 0.02 in ln V), and the shape and atoms relaxed, in the same magnetic order, the pressure changes by +2.24 and −2.06 GPa, which is a bulk modulus of 107 GPa. Each 1% of volume changes a by 0.21% and c by 0.58%.", "The r²SCAN+U gap changes by +1 meV when squeezed and by −8 meV when stretched, so dE/d ln V is −0.23 eV and dE/dP is 2.2 meV per GPa. The two sides differ, so that slope is rough.", "The least direct gap changes by +1 meV when squeezed and by −1 meV when stretched, so its dE/d ln V is −0.05 eV and its dE/dP is 0.5 meV per GPa.", "The integral of the spin density's size, which is 0.57 μB per atom, changes by −0.07% when squeezed and by +0.07% when stretched, so d ln m/d ln V is 0.03.", "A slope of under 1 eV in the volume is within the method's error, so even its sign is unsure.", "The remaining notes are on the crystal's structure and ground state.", "The magnetic order is undecided, since the states that were compared may fill their orbitals differently.", "In its magnetic order, a distortion strains the crystal by up to 0.4% and shifts atoms by up to 0.03 Å, which is averaged out in the structure that is given."]}, "run_times": {"this_property": ["r²SCAN+U relaxation in a fixed cell, 9 runs (20 atoms, 168 k-points, spin-polarised): from 75 s (4 steps) to 2.4 min (6 steps) on 16 vCPUs (AMD EPYC), summing to 16 min.", "r²SCAN+U single point with band energies, 3 runs (20 atoms, 168 k-points, spin-polarised): from 47 s (bands at 96 k-points) to 58 s (bands at 97 k-points) on 16 vCPUs (AMD EPYC), summing to 2.6 min.", "Together these used 4.9 vCPU-hours."]}}